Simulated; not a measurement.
{"formula": "RbK2IrH6", "space_group": "Fm-3m", "property": "refractive index and optical absorption", "method": {"name": "r²SCAN by independent particles, moved to HSE06's gap, without excitons, local fields, phonons or spin–orbit coupling", "program": "dft", "known_error": "In our tests on 54 crystals with direct gaps over 1.2 eV, it missed the refractive index measured below the gap by 3% on average, while Abbe numbers were about a quarter too high, and absorption near the edge was often only half the measured."}, "notes": ["If p, d or f levels of Ir form a band edge, spin–orbit coupling mixes them, which can brighten a weak or forbidden transition, though not one that parity forbids.", "If this gap lies between the filled and the empty d levels of Ir, excitations within that shell can absorb light far below it.", "The onsets share the error of HSE06's gap. In our tests on nine compounds of Pd, Pt or Ir without moments, none an oxide, fluoride or chloride, HSE06 missed the measured gap by 0.3 eV on average, either way.", "The remaining notes are on the crystal's structure and ground state.", "The gap in r²SCAN is typically 20 to 30% too narrow, by our tests.", "With spin–orbit coupling a gap in r²SCAN is usually too narrow, so it needn't be nearer the real one than the gap without."], "caution": "Some of these results are doubtful; see the notes after them.", "values": {"refractive_index_at_long_wavelengths": 1.79, "electronic_permittivity": 3.22, "refractive_index_at_589_nm": 1.83, "abbe_number": 29, "onset_of_direct_absorption_at_1_per_μm_eV": 5.41, "onset_above_band_gap_eV": 0.69, "onset_of_direct_absorption_at_10_per_μm_eV": 5.86, "direct_absorption_at_589_nm_per_μm": 0, "efficiency_of_an_ideal_solar_cell_0.5_μm_thick_by_direct_absorption_percent": 0.0}, "structure": {"cell": {"a": 8.496}, "sites": [["Rb", "4a", 0, 0, 0], ["K", "8c", 0.25, 0.25, 0.25], ["Ir", "4b", 0.5, 0.5, 0.5], ["H", "24e", 0.3039, 0, 0]], "relaxed_in": "r²SCAN", "starting_structure": "a calculated one from the Alexandria database"}, "ground_state": {"method": "r²SCAN", "program": "dft", "energy_above_hull_meV_per_atom": 17, "magnetic_order": "none"}, "notes_on_the_results": {"notes": ["Every transition is moved up by 0.94 eV, which makes the least direct gap 4.72 eV, as in HSE06. That is also its band gap.", "The transition across r²SCAN's least direct gap, at X, is forbidden or nearly so: its Kane energy 2|p|²/m is under 0.01 eV. The first transition at that point whose mean Kane energy is 1 eV or more lies 1.05 eV higher.", "Direct absorption that is under 1 per μm, but can still matter in a thick piece, begins at the least direct gap of 4.72 eV.", "Up to 12 eV, the mean ε₂, smoothed by 0.1 eV, has peaks of 9.2 at 6.7 eV, 5.8 at 7.9 eV, 2.3 at 10.1 eV and 1.7 at 11.1 eV.", "Spin–orbit coupling, which is left out, narrows the least direct gap by 0.35 eV, and may move the onsets by as much."]}, "run_times": {"this_property": ["HSE06 single point with band energies (10 atoms, 3×3×3 k-mesh, bands at 4 k-points): 7 s on 16 vCPUs (Intel Xeon).", "r²SCAN single point with independent-particle optics (10 atoms, 5×5×5 k-mesh, 63 bands, k·p interpolation between the k-points): 17 s on 4 vCPUs (Intel Xeon).", "r²SCAN single point with independent-particle optics (10 atoms, 5×5×5 k-mesh, 1 k-point for the optics, 24 empty bands): 5 s on 4 vCPUs (Intel Xeon).", "Together these used 3.3 vCPU-minutes."]}}